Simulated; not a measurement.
{"formula": "Cs2TcOF5", "space_group": "I4mm", "property": "magnetic ground state among collinear orders", "method": {"name": "r²SCAN", "program": "dft", "known_error": "On insulators without a U in our tests, it told rightly whether a magnet has a net moment or is an antiferromagnet in 124 of 135, missed measured ordered moments by 0.4 μB on average, and gave an order to 9 of 22 that really have none. Its competing phases and elements may have used any of our builds. Put on one zero, their energies agreed within 0.13 meV per atom in nine of ten, but about one magnetic run in fifty ended in another state."}, "notes": ["The moments are spins alone, and a site's is that within a sphere whose radius is about 0.4 of its atom's shortest bond. That holds only a third to three quarters of a 4d or 5d ion's spin.", "A label such as F2 counts that element's sites, in the structure's order."], "caution": "Some of these results are doubtful; see the notes after them.", "structure": {"cell": {"a": 6.387, "c": 9.234}, "sites": [["Cs", "4b", 0, 0.5, 0], ["Tc", "2a", 0, 0, 0.2418], ["O", "2a", 0, 0, 0.0542], ["F", "2a", 0, 0, 0.4598], ["F", "8c", 0.2139, 0.2139, 0.2574]], "relaxed_in": "r²SCAN", "starting_structure": "a calculated one from the Alexandria database"}, "values": {"magnetic_order": "ferromagnetic", "kind_of_order_is_decided_in_this_method": false, "net_moment_μB_per_formula_unit": 2.0, "magnetisation_T": 0.12, "site_moments_μB": {"Tc": 0.92, "O": 0.09, "F2": 0.05}, "list_of_orders_from_another_structure_or_filling": [{"order": "spins opposed in all of the Tc–Tc pairs at 6.37 Å and none at 6.39 Å", "energy_meV_per_magnetic_atom": -0.2}, {"order": "spins opposed in all of the Tc–Tc pairs at 6.37 Å and all at 6.39 Å", "energy_meV_per_magnetic_atom": 0.0}, {"order": "parallel spins", "energy_meV_per_magnetic_atom": 0}, {"order": "spins opposed in none of the Tc–Tc pairs at 6.37 Å and all at 6.39 Å", "energy_meV_per_magnetic_atom": 0.0}]}, "ground_state": {"method": "r²SCAN", "program": "dft", "energy_above_hull_meV_per_atom": 45}, "notes_on_the_results": {"notes": ["By their coarse meshes of k-points, the list's energies can be several meV off.", "The runs in the list of orders had another structure, spin state or filling of the orbitals than the ground state, so their energies don't measure the coupling of its spins.", "The lowest orders that were compared lie within 1 meV per magnetic atom of each other, so in this method the crystal would order only below about 10 K, if at all, unless other pairs of spins couple more strongly.", "The magnetic order is undecided, since the lowest states are too close to rank with confidence. One of them has opposed spins and no net moment, and the values are for another.", "No state is clearly lower than this one, of those found from 12 collinear starts. The list's distances and energies, per Tc, are from rougher runs with fewer k-points, on one structure close to the final one. With the two compared states relaxed and with the full k-points, the best other state lies 0.2 meV per Tc lower. That is so slight that parallel spins are shown by convention. The gap depends on the order: in r²SCAN and on the same k-points, another state, with opposed spins and no net moment, has a gap that is 0.06 eV wider. In the rougher runs, an opposed order at 0.0 meV per Tc has a gap in r²SCAN that is 0.13 eV wider than parallel spins'.", "Parallel spins gain 121 meV per Tc on leaving the crystal's symmetry, under which the electrons share a degenerate level's orbitals equally. That comes from filling some of those orbitals rather than others, together with the distortion, and mostly from the filling if the atoms hardly move.", "A distortion to a lower symmetry strains the crystal by up to 2.9% and shifts atoms by up to 0.07 Å, which is averaged out in the structure that is given.", "Without a U, the gap in r²SCAN of a compound with moments on an open d shell can be several times too narrow."]}}